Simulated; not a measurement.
{"formula": "ZnSbAsO6", "space_group": "P-31c", "property": "elastic stiffness", "method": {"name": "r²SCAN, from the stresses under strains of about 1% with the atoms relaxed, at 0 K", "program": "dft", "known_error": "In our tests of r²SCAN on semiconductors and insulators without moments, the bulk modulus was typically 6% from the measured one (167 crystals), and the shear modulus 4%, mostly too high (57)."}, "notes": ["The constants are the independent ones, in Voigt's notation, with x along a and y in the plane of a and b.", "The first three moduli are a polycrystal's, as Hill's means of Reuss's and Voigt's bounds, and they give the sound speeds and the Debye temperature. The hydrostatic bulk modulus is a single crystal's, in the limit of zero pressure. The minimum conductivity is Cahill's estimate of what vibrations alone would carry in the same solid fully disordered, at high temperature, and isn't the crystal's.", "An elastically stable crystal can still have unstable vibrations.", "The values leave out spin–orbit coupling.", "The remaining notes are on the crystal's structure and ground state.", "The gap in r²SCAN is typically 20 to 30% too narrow, by our tests."], "structure": {"cell": {"a": 4.994, "c": 8.97}, "sites": [["Zn", "2b", 0, 0, 0], ["Sb", "2c", "1/3", "2/3", 0.25], ["As", "2d", "2/3", "1/3", 0.25], ["O", "12i", 0.0215, 0.3685, 0.6347]], "relaxed_in": "r²SCAN", "starting_structure": "a calculated one from the Alexandria database"}, "values": {"bulk_modulus_GPa": 155, "shear_modulus_GPa": 67.2, "young_modulus_GPa": 176, "poisson_ratio": 0.31, "elastically_stable": true, "elastic_constants_GPa": {"C11": 341, "C12": 162, "C13": 74.0, "C33": 189, "C44": 44.9, "C15": -12.9}, "density_g_per_cm3": 6.14, "hydrostatic_bulk_modulus_GPa": 144, "bulk_modulus_bounds_GPa": [144, 166], "shear_modulus_bounds_GPa": [61.2, 73.2], "universal_anisotropy_index": 1.1, "bulk_over_shear_modulus": 2.3, "young_moduli_along_x_y_z_GPa": [247, 247, 167], "linear_compressibilities_along_x_y_z_per_TPa": [1.37, 1.37, 4.22], "longitudinal_sound_speed_km_per_s": 6.31, "transverse_sound_speed_km_per_s": 3.31, "mean_sound_speed_km_per_s": 3.7, "debye_temperature_K": 499, "minimum_lattice_thermal_conductivity_W_per_m_K": 1.5}, "ground_state": {"method": "r²SCAN", "program": "dft", "energy_above_hull_meV_per_atom": 53, "magnetic_order": "none"}, "run_times": {"this_property": ["r²SCAN relaxation in a fixed cell for the elastic constants, 5 runs (18 atoms, 144 k-points): from 7 s (1 step) to 19 s (5 steps) on 16 vCPUs (AMD EPYC), summing to 75 s."]}}